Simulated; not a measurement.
{"formula": "Ni3Si2", "space_group": "Pnma", "property": "Bader charges", "method": {"name": "r²SCAN, with Bader's analysis of the density", "program": "our DFT code", "known_error": "In our tests on over 100 crystals, our DFT code's and VASP's mean charges of an element differed by 0.01 e in the median, and by about 0.3 e at most, in perchlorates, where our DFT code's match a calculation with all the electrons."}, "notes": ["Sites are numbered by element in the order of the structure's list, and are given only where an element's atoms differ by 0.05 e or more.", "A Bader charge is not an oxidation state: in a salt it's usually smaller, and in an alloy it also counts how the atoms share the space.", "Our own script averages the atoms' charges, and gives any maximum of the density on a bond between two like atoms of a non-metal or metalloid to those atoms.", "Electrons between the atoms, as in an electride, count as an atom's unless the density has a maximum there."], "structure": {"cell": {"a": 6.433, "b": 4.818, "c": 7.437}, "sites": [["Ni", "4c", 0.0884, 0.25, 0.1304], ["Ni", "8d", 0.2489, 0.5011, 0.3797], ["Si", "4c", 0.4072, 0.25, 0.637], ["Si", "4c", 0.4385, 0.25, 0.0941]], "relaxed_in": "r²SCAN", "starting_structure": "a guess, made by putting other elements into another crystal's structure, and relaxing or resizing it with learned potentials"}, "values": {"mean_charges_e": {"Ni": -0.34, "Si": 0.51}, "charges_of_unlike_sites_e": {"Ni1": -0.46, "Ni2": -0.28, "Si1": 0.43, "Si2": 0.59}, "mean_basin_volumes_Å3": {"Ni": 11.1, "Si": 12.2}}, "ground_state": {"method": "r²SCAN", "program": "our DFT code", "energy_above_hull_meV_per_atom": 41, "magnetic_order": "none"}, "notes_on_the_results": {"notes": ["The remaining notes are on the crystal's structure and ground state.", "Another structure of this formula, one from the Materials Project in space group Cmcm, lies 38 meV per atom below the crystal."]}, "run_times": {"this_property": ["Our DFT code, r²SCAN single point with Bader charges (20 atoms, 400 k-points): 37 s on 16 vCPUs (Intel Xeon)."]}}